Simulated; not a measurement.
{"formula": "TaNiS5", "space_group": "Cmcm", "property": "electric field gradients and quadrupole couplings", "method": {"name": "r²SCAN+rVV10", "program": "our DFT code", "known_error": "In our tests on 74 crystals, 83 quadrupole couplings of various elements lay typically 10% from the measured ones, and within 25% four times in five, though small ones can be far off."}, "notes": ["The gradients are for atoms at rest. Vzz is the tensor's principal value of largest size. A coupling is the size of eQVzz/h, for the isotope's tabulated quadrupole moment Q (Stone, IAEA, INDC(NDS)-0833, 2021). A site's number counts its element's sites in the structure's order.", "Spin–orbit coupling is left out, which can move the gradients at and beside Ta. In our tests it moved some heavy elements' by next to nothing, and Bi's in Bi₂Se₃ by over half.", "The gradient at Ni is less sure than the known error says. In our repeats of gradients over 0.3 × 10²¹ V/m² that passed our other checks, our DFT code's and VASP's sizes differed by over a quarter at 17 of 48 sites of Ni and 12 of 44 of Ir, against 4% of all others."], "caution": "Some of these results are doubtful; see the notes after them.", "values": {"sites": {"Ni": {"Vzz_1e21_V_per_m2": -0.87, "asymmetry": 0.24, "isotope": "61Ni", "quadrupole_coupling_size_MHz": 3.4, "highest_NQR_line_MHz": 1.72}, "Ta": {"Vzz_1e21_V_per_m2": 4.96, "asymmetry": 0.42, "isotope": "181Ta", "quadrupole_coupling_size_MHz": 380, "highest_NQR_line_MHz": 79.9}, "S1": {"Vzz_1e21_V_per_m2": -6.84, "asymmetry": 0.98, "isotope": "33S", "quadrupole_coupling_size_MHz": 11.5, "highest_NQR_line_MHz": 6.6}, "S2": {"Vzz_1e21_V_per_m2": 7.42, "asymmetry": 0.09, "Vzz_axis": "at 13° to its shortest bond (to Ni)", "isotope": "33S", "quadrupole_coupling_size_MHz": 12.5, "highest_NQR_line_MHz": 6.24}, "S3": {"Vzz_1e21_V_per_m2": -10.2, "asymmetry": 0.34, "Vzz_axis": "at 74° to its shortest bond (to Ni)", "isotope": "33S", "quadrupole_coupling_size_MHz": 17.1, "highest_NQR_line_MHz": 8.72}}}, "structure": {"cell": {"a": 3.301, "b": 12.06, "c": 13.012}, "sites": [["Ni", "4a", 0, 0, 0], ["Ta", "4c", 0, 0.4976, 0.25], ["S", "4c", 0, 0.8445, 0.25], ["S", "8f", 0, 0.1032, 0.1437], ["S", "8f", 0, 0.3995, 0.0739]], "relaxed_in": "r²SCAN+rVV10", "starting_structure": "a guess, made by putting other elements into another crystal's structure, and relaxing or resizing it with learned potentials"}, "ground_state": {"method": "r²SCAN+rVV10", "program": "our DFT code", "energy_above_hull_meV_per_atom": 83, "magnetic_order": "none"}, "notes_on_the_results": {"notes": ["By Löwdin's projections, S1's p orbital along the axis of Vzz holds 1.56 electrons, and the two across it 1.38 each on average; S2's p orbital along the axis of Vzz holds 1.38 electrons, and the two across it 1.52 each on average; S3's p orbital along the axis of Vzz holds 1.61 electrons, and the two across it 1.38 each on average. These counts move charge from anions to cations, so they compare only between sites with like neighbours, and to about 0.03 electron. In our tests such counts followed large changes of a gradient, but not always those of about 10%.", "At Ni and Ta, a coarser mesh of k-points may change the gradient by up to a quarter, or by 0.04 × 10²¹ V/m² where it is small.", "Where the asymmetry is near 1, Vzz's sign and axis say little."]}, "run_times": {"this_property": ["Our DFT code, r²SCAN+rVV10 single point with electric field gradients, 2 runs (14 atoms): 12 s (320 k-points) and 20 s (768 k-points) on 16 vCPUs (AMD EPYC).", "Our DFT code, r²SCAN+rVV10 single point (14 atoms, 320 k-points): 18 s on 16 vCPUs (AMD EPYC).", "Together these used 13 vCPU-minutes."]}}